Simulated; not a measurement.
{"material": "Al5Mo", "space_group": "R-3c (167)", "method": "Plane-wave PAW DFT in our DFT code, on a perfect, fully ordered crystal, which may really be disordered, or stable only at another pressure or temperature. The main method, r²SCAN, relaxed it at 0 K within its space group, and searched its primitive cell for a lower electronic or magnetic state. Its Fermi surface is in r²SCAN, PBEsol, LAK (the meta-GGA of Lebeda, Aschebrock and Kümmel), HSE06 and r²SCAN with spin–orbit coupling, all from that structure and any moments, with no further search. Spin–orbit coupling is left out unless it's named. The interpolated bands were cut into sheets at a row of energies, for a thermal mean at 295 K, and Chambers's formula was summed over the electrons' semiclassical orbits on them, without magnetic breakdown. Except in any section on phonons, the scattering isn't calculated. Every state is assumed to have either the same mean free path λ or the same relaxation time, whose size then cancels from the weak-field Hall coefficient. In LAK and r²SCAN with spin–orbit coupling the sheets are the program's coarser ones, since the run with the usual ones failed. The Hall tensors for assumed scattering in LAK and r²SCAN with spin–orbit coupling, at 295 K, and any bands' parts of them, come instead from further runs, in which our own code summed the weak-field limit of Chambers's formula over the sheets' triangles, with no orbits. Those sheets were cut at the usual accuracy, though in LAK and r²SCAN with spin–orbit coupling without the program's optional refinement.", "definitions": "The Hall tensor R is that of E = (R B) × J, and is negative for electrons. Its mean is a third of its trace. The Hall density is 1/|eR|, from that mean, and counts the carriers only for a single round pocket. ρλ is the resistivity times an equal path, and its mean is that of the mean conductivity. The Hall mobility is the size of the mean R over the mean resistivity, so in an anisotropic metal it mixes directions. It's left out where the anisotropy is extreme, or puts it above the mobility for every choice of axes. The ballistic conductance is per area of the named plane. x lies along a, y in the plane of a and b, and z at right angles to both.", "tests": "Our tests, as shares of a Hall tensor's largest component (or of 0.5e-10 m³/C, if that is more), for assumed scattering: in the main method, finer meshes and sheets moved about 4,000 metals' tensors at 0 K by a median 0.3%, about one in 100 by over 10%, and the worst by 56%. Our own sum over the triangles stands in for the orbits where the usual sheets failed, where ρλ differs over tenfold between directions, or where the tensors at 0 and 295 K lie very far apart. In PBEsol, VASP with BoltzTraP2 repeated 131 cells of up to 8 atoms within a median 2.5% for equal paths and 5% for equal times, though a tenth were over about 20% off, and the worst 73%. The finer settings moved the mean transverse magnetoresistance at 100 T nm by a median 0.3% of itself and up to 20%, where it's over 0.001%. HSE06's k-mesh is twice as coarse as the others', and neither it nor the phonons' meshes were tested.", "lab_check": "Our Hall coefficients missed their lab check, which was fixed beforehand for equal paths. In 15 nonmagnetic compounds at room temperature, two of them silicides and none an aluminide, the main method's differed from the measured ones by a median 59%, with one sign wrong, and 5 of 14 elements' signs were wrong too. For equal times the compounds' differed by 57%, with no sign wrong. With the phonons' own scattering they differed by 39%, with no sign wrong, in the 14 that gave a value. Most of the measurements are of films or were read off figures, and three doubtful ones were left out. Other studies of three of our worst misses, which we looked for only afterwards, differ from those used by up to tenfold and lie nearer to ours, so these figures may overstate our errors up to twofold.", "series": ["The Al–Mo system: Hall coefficients"], "doubts": ["Some of these results are doubtful; see the notes after them."], "with_the_phonons'_scattering": "Its phonons weren't calculated, so its stability is unchecked too.", "Hall_coefficient_at_295_K_for_assumed_scattering_1e-10_m3_C": {"r²SCAN": {"equal_mean_free_paths": {"field along a": -3.77, "field along c": -3.62, "mean": -3.72}, "equal_relaxation_times": {"field along a": -2.15, "field along c": -2.57, "mean": -2.29}}, "PBEsol": {"equal_mean_free_paths": {"field along a": -3.72, "field along c": -3.75, "mean": -3.73}, "equal_relaxation_times": {"field along a": -1.93, "field along c": -2.86, "mean": -2.24}}, "LAK": {"equal_mean_free_paths": {"field along a": -3.82, "field along c": -3.48, "mean": -3.71}, "equal_relaxation_times": {"field along a": -2.28, "field along c": -2.34, "mean": -2.3}}, "HSE06": {"equal_mean_free_paths": {"field along a": -4.25, "field along c": -3.97, "mean": -4.16}, "equal_relaxation_times": {"field along a": -2.45, "field along c": -2.71, "mean": -2.54}}, "r²SCAN with spin–orbit coupling": {"equal_mean_free_paths": {"field along a": -3.69, "field along c": -3.61, "mean": -3.66}, "equal_relaxation_times": {"field along a": -2.09, "field along c": -2.53, "mean": -2.24}}}, "its_mean_for_equal_paths": {"sign": "All 5 methods with a value have it negative, though they share that assumption.", "range_across_methods_1e-10_m3_C": 0.5, "as_percent_of_their_mean_size": 13.0}, "from_that_mean": {"r²SCAN": {"sign": "as of electrons", "Hall_density_1e22_per_cm3": 1.68, "Hall_density_per_atom": 0.254, "Hall_mobility_for_each_nm_of_path_cm2_V_s": 1.74}, "PBEsol": {"sign": "as of electrons", "Hall_density_1e22_per_cm3": 1.67, "Hall_density_per_atom": 0.254, "Hall_mobility_for_each_nm_of_path_cm2_V_s": 1.74}, "LAK": {"sign": "as of electrons", "Hall_density_1e22_per_cm3": 1.68, "Hall_density_per_atom": 0.255, "Hall_mobility_for_each_nm_of_path_cm2_V_s": 1.72}, "HSE06": {"sign": "as of electrons", "Hall_density_1e22_per_cm3": 1.5, "Hall_density_per_atom": 0.228, "Hall_mobility_for_each_nm_of_path_cm2_V_s": 1.9}, "r²SCAN with spin–orbit coupling": {"sign": "as of electrons", "Hall_density_1e22_per_cm3": 1.7, "Hall_density_per_atom": 0.258, "Hall_mobility_for_each_nm_of_path_cm2_V_s": 1.71}}, "by_band_in_r²SCAN_for_equal_paths": {"about": "The bands near the Fermi level, upwards in energy, but for those with next to no part. Two that a screw axis sticks together on a face of the zone count as one.", "bands": [{"percent_of_the_conductivity": 53.7, "part_of_the_mean_Hall_coefficient_1e-10_m3_C": 0.717}, {"percent_of_the_conductivity": 46.3, "part_of_the_mean_Hall_coefficient_1e-10_m3_C": -4.43}, {"percent_of_the_conductivity": 0.0, "part_of_the_mean_Hall_coefficient_1e-10_m3_C": -0.006}]}, "magnetoresistance": {"about": "The rise of the resistivity in a field, in % and to no finer than 0.001, for equal paths. It depends only on the field times the path. A mean is over fields and currents along x, y and z. These values have no lab check.", "transverse_mean": {"r²SCAN": {"100 T nm": 1.9, "1000 T nm": 33.0}, "PBEsol": {"100 T nm": 1.8, "1000 T nm": 32.0}, "LAK": {"100 T nm": 1.9, "1000 T nm": 33.0}, "HSE06": {"100 T nm": 1.9, "1000 T nm": 32.0}, "r²SCAN with spin–orbit coupling": {"100 T nm": 1.8, "1000 T nm": 33.0}}, "longitudinal_mean": {"r²SCAN": {"100 T nm": 0.88, "1000 T nm": 19.0}, "PBEsol": {"100 T nm": 0.87, "1000 T nm": 18.0}, "LAK": {"100 T nm": 0.84, "1000 T nm": 18.0}, "HSE06": {"100 T nm": 0.87, "1000 T nm": 17.0}, "r²SCAN with spin–orbit coupling": {"100 T nm": 0.85, "1000 T nm": 19.0}}, "in_r²SCAN_at_100_T_nm": {"field along x": {"current along x": 0.93, "current along y": 1.4, "current along z": 2.7}, "field along y": {"current along x": 1.4, "current along y": 0.86, "current along z": 2.6}, "field along z": {"current along x": 1.5, "current along y": 1.5, "current along z": 0.84}}}, "Fermi_surface": {"r²SCAN": {"rho_lambda_1e-16_ohm_m2": {"along a": 22.3, "along c": 19.7, "mean": 21.4}, "mean_speed_1e5_m_s": 6.86, "ballistic_conductance_1e15_S_m2": {"(0001)": 0.378, "(10-10)": 0.347, "(11-20)": 0.342, "(10-11)": 0.348}}, "PBEsol": {"rho_lambda_1e-16_ohm_m2": {"along a": 22.3, "along c": 19.8, "mean": 21.4}, "mean_speed_1e5_m_s": 6.52, "ballistic_conductance_1e15_S_m2": {"(0001)": 0.378, "(10-10)": 0.346, "(11-20)": 0.342, "(10-11)": 0.348}}, "LAK": {"rho_lambda_1e-16_ohm_m2": {"along a": 22.4, "along c": 20.0, "mean": 21.5}, "mean_speed_1e5_m_s": 6.96, "ballistic_conductance_1e15_S_m2": {"(0001)": 0.374, "(10-10)": 0.345, "(11-20)": 0.341, "(10-11)": 0.346}}, "HSE06": {"rho_lambda_1e-16_ohm_m2": {"along a": 22.8, "along c": 20.1, "mean": 21.8}, "mean_speed_1e5_m_s": 7.75, "ballistic_conductance_1e15_S_m2": {"(0001)": 0.37, "(10-10)": 0.339, "(11-20)": 0.334, "(10-11)": 0.341}}, "r²SCAN with spin–orbit coupling": {"rho_lambda_1e-16_ohm_m2": {"along a": 22.3, "along c": 19.7, "mean": 21.4}, "mean_speed_1e5_m_s": 6.83, "ballistic_conductance_1e15_S_m2": {"(0001)": 0.378, "(10-10)": 0.346, "(11-20)": 0.342, "(10-11)": 0.348}}}, "at_0_K": {"Hall_coefficient_1e-10_m3_C": {"r²SCAN": {"equal_mean_free_paths": {"field along a": -3.59, "field along c": -3.62, "mean": -3.6}, "equal_relaxation_times": {"field along a": -2.11, "field along c": -2.51, "mean": -2.24}}}, "largest_change_of_a_component_with_finer_meshes_and_sheets_in_r²SCAN": {"equal_mean_free_paths": {"1e-10_m3_C": 0.011, "percent_of_the_largest_component": 0.3}, "equal_relaxation_times": {"1e-10_m3_C": 0.001, "percent_of_the_largest_component": 0.0}}}, "copper_calculated_likewise": {"Hall_coefficient_at_295_K_1e-10_m3_C": {"with_the_phonons'_scattering": {"r²SCAN": -0.399, "PBEsol": -0.389, "RPBE": -0.477}, "equal_mean_free_paths": {"r²SCAN": -0.357, "PBEsol": -0.358, "LAK": -0.35, "HSE06": -0.375}, "equal_relaxation_times": {"r²SCAN": -0.452, "PBEsol": -0.453, "LAK": -0.444, "HSE06": -0.472}}, "transverse_magnetoresistance_at_100_T_nm_percent": {"r²SCAN": 0.027, "PBEsol": 0.027, "LAK": 0.027, "HSE06": 0.028}}, "structure_in_r²SCAN": {"conventional_cell": {"lengths_A": [4.9036, 4.9036, 26.2122], "angles_deg": [90.0, 90.0, 120.0]}, "primitive_vectors_A": [[2.4518, 1.4155, 8.7374], [-2.4518, 1.4155, 8.7374], [0.0, -2.8311, 8.7374]], "fractional_sites": [["Al", 0.169, 0.169, 0.169], ["Al", 0.4063, 0.0937, 0.75], ["Al", 0.5937, 0.9063, 0.25], ["Al", 0.331, 0.331, 0.331], ["Al", 0.25, 0.5937, 0.9063], ["Al", 0.831, 0.831, 0.831], ["Al", 0.75, 0.4063, 0.0937], ["Al", 0.669, 0.669, 0.669], ["Al", 0.9063, 0.25, 0.5937], ["Al", 0.0937, 0.75, 0.4063], ["Mo", 0.0, 0.0, 0.0], ["Mo", 0.5, 0.5, 0.5]]}, "notes_on_the_results": {"doubts": ["In HSE06 the program warned of a possible lower state, with a gap or unpaired spins, though true metals can get that warning too. None was searched for."]}, "run_times": ["r²SCAN relaxation of the crystal, with a search for lower electronic states, in our DFT code (12 atoms): 167 s on 16 vCPUs (AMD EPYC).", "r²SCAN Fermi sheets at 295 K, with their orbits in a magnetic field, in our DFT code (12 atoms): 281 s on 16 vCPUs (AMD EPYC).", "r²SCAN Fermi sheets at 0 K, with their orbits in a magnetic field, in our DFT code, 2 runs (12 atoms): 22 to 49 s each on 16 vCPUs (AMD EPYC).", "PBEsol Fermi sheets at 295 K, with their orbits in a magnetic field, in our DFT code (12 atoms): 300 s on 16 vCPUs (AMD EPYC 9755).", "Fermi sheets and their orbits in our DFT code, with no result as it ran out of memory: 190 s on 16 vCPUs (AMD EPYC).", "LAK Fermi sheets at 295 K, with their orbits in a magnetic field, in our DFT code (12 atoms): 51 s on 16 vCPUs (Intel Xeon).", "HSE06 Fermi sheets at 295 K, with their orbits in a magnetic field, in our DFT code (12 atoms): 206 s on 16 vCPUs (AMD EPYC).", "r²SCAN with spin–orbit coupling Fermi sheets at 295 K, with their orbits in a magnetic field, in our DFT code, in which at least one calculation stopped for want of memory: 485 s on 16 vCPUs (Intel Xeon).", "r²SCAN with spin–orbit coupling Fermi sheets at 295 K, with their orbits in a magnetic field, in our DFT code (12 atoms): 126 s on 16 vCPUs (AMD EPYC 9755).", "LAK Fermi sheets at 295 K, for the sum over their triangles, in our DFT code (12 atoms): 24 s on 16 vCPUs (AMD EPYC).", "r²SCAN with spin–orbit coupling Fermi sheets at 295 K, for the sum over their triangles, in our DFT code (12 atoms): 382 s on 16 vCPUs (Intel Xeon)."]}